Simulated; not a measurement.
{"formula": "Ba3Al4O9", "space_group": "P-1", "property": "point defect", "of": {"defect": "interstitial H"}, "method": {"name": "DD-RSH-CAM supercell at one k-point, with the atoms held where r²SCAN left them after a search in PBEsol, and corrected for its size", "program": "VASP 6.6.1, with our DFT code for the band gap and the permittivities, and pydefect 0.10.1 for the correction", "known_error": "Hydrogen's levels were 0.13 eV from measured ones on average in eight semiconductors, though in wide gaps it came out deep where a shallow state is also seen."}, "notes": ["Charges from +1 to −1 were calculated, in a supercell of 96 atoms whose images lie 12.1 Å apart. There, at one mean-value k-point, away from Γ, VASP relaxed eleven defect structures with PBEsol, and then, with r²SCAN, the best at each charge that the defect held. A relaxation stops, often at its first step in the second functional, once it is predicted to gain under 4 meV more in the first or 8 meV in the second, and that gain is counted. One that runs out of steps may have up to 50 meV left. The size correction (after Kumagai and Oba) uses a static permittivity of 8.7 to 10.1 by axis.", "VASP then ran DD-RSH-CAM on four of the defect's structures and on the perfect cell, with the atoms held. Those are the states that were stable in r²SCAN or might become so, and the hybrid hasn't tested any other charge. The valence-band top is the perfect cell's highest level, moved by r²SCAN's step from its k-point to the true top, and the gap of 7.5 eV is DD-RSH-CAM's by our DFT code. DD-RSH-CAM's share of exact exchange falls from 100% at short range to 34% at long range, which is the inverse of the crystal's electronic permittivity, and is half way between at 0.4 Å.", "Only its likeliest places were calculated, so a lower one may have been missed. Only the nearest neighbours are listed, so longer bonds may be left out.", "In our tests on nine oxides of Zn, Cd or main-group metals, DD-RSH-CAM's gap was always wider than the measured one, by 0.7 eV on average. So this gap may be too wide, and levels may lie nearer one edge or both than is given.", "The remaining notes are on the crystal's structure and ground state.", "The gap in r²SCAN is typically 20 to 30% too narrow, by our tests."], "structure": {"cell": {"a": 6.934, "b": 8.154, "c": 9.764, "alpha": 85.05, "beta": 73.61, "gamma": 73.7}, "sites": [["Ba", "2i", 0.0485, 0.0545, 0.1945], ["Ba", "2i", 0.1764, 0.5607, 0.1523], ["Ba", "2i", 0.3032, 0.2176, 0.4627], ["Al", "2i", 0.2607, 0.7221, 0.433], ["Al", "2i", 0.3338, 0.5581, 0.7323], ["Al", "2i", 0.414, 0.1848, 0.8057], ["Al", "2i", 0.4339, 0.8225, 0.9112], ["O", "2i", 0.0386, 0.7902, 0.371], ["O", "2i", 0.2044, 0.6995, 0.6196], ["O", "2i", 0.2317, 0.382, 0.7913], ["O", "2i", 0.2809, 0.0292, 0.8796], ["O", "2i", 0.2953, 0.6813, 0.8825], ["O", "2i", 0.3101, 0.2308, 0.1939], ["O", "2i", 0.3985, 0.5183, 0.3546], ["O", "2i", 0.4162, 0.7982, 0.0947], ["O", "2i", 0.4236, 0.8656, 0.3731]], "relaxed_in": "r²SCAN", "starting_structure": "a guess, made by putting other elements into another crystal's structure, and relaxing or resizing it with learned potentials"}, "values": {"host_band_gap_eV": 7.47, "stable_charges": [1, -1], "transition_levels": [{"charges": "+1/-1", "above_valence_band_eV": 5.09, "below_conduction_band_eV": 2.38}]}, "ground_state": {"method": "r²SCAN", "program": "our DFT code", "energy_above_hull_meV_per_atom": 0, "magnetic_order": "none"}, "notes_on_the_results": {"notes": ["As the Fermi level rises through the gap, the defect's charge goes from +1 to −1. (+1/−1) lies 5.09 eV above the valence-band top and 2.38 eV below the conduction-band bottom. It takes more than one electron at once (negative U), and there the charge 0 lies 1.38 eV higher.", "Counting from the valence-band top, the study from r²SCAN's energies, in HSE06's gap of 5.4 eV, has (+1/−1) at 3.56 eV. That puts (+1/−1) 1.86 eV below HSE06's conduction-band bottom.", "At a charge of +1, it has 1 O at 0.98 Å. At a charge of −1, it has 3 Ba at 2.47 to 2.93 Å, 4 O at 2.83 to 2.91 Å and 2 Al at 2.88 to 3.00 Å."]}, "run_times": {"this_property": ["Our DFT code, r²SCAN DFPT permittivity and Born charges with their ground state (32 atoms, 24 k-points, further k-points of its own for the field's response): 42 s on 16 vCPUs (AMD EPYC).", "Our DFT code, RPA@r²SCAN dielectric matrix at one q-point with its ground state (32 atoms, 2 k-points, 2,121 empty bands, 100 eV screening cutoff): 2.3 min on 16 vCPUs (AMD EPYC).", "Our DFT code, DD-RSH-CAM single point (32 atoms, 12 k-points): 2.2 min on 16 vCPUs (AMD EPYC).", "Our DFT code, DD-RSH-CAM's screened stand-in single point with band energies (32 atoms, 12 k-points, bands at 1 k-point): 3.2 min on 16 vCPUs (AMD EPYC).", "Our DFT code, r²SCAN single point (32 atoms, 24 k-points): 9 s on 16 vCPUs (AMD EPYC).", "Our DFT code, HSE06 single point with band energies (32 atoms, 12 k-points, bands at 1 k-point): 2.8 min on 16 vCPUs (AMD EPYC).", "Our DFT code, r²SCAN single point with band energies (32 atoms, 48 k-points, bands at 4 k-points): 15 s on 16 vCPUs (AMD EPYC).", "Our DFT code, r²SCAN DFPT Γ-point phonons, permittivity and Born charges with their ground state (32 atoms, 24 k-points, further k-points of its own for the field's response): 89 s on 16 vCPUs (AMD EPYC).", "pydefect, finite-size charge corrections, 18 runs: 2 to 3 s each on 4 vCPUs, summing to 45 s.", "Its runs, timed or not, include those on the perfect crystal, and the semilocal search for the defect's structures."]}}